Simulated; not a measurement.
{"formula": "SbP4O12", "space_group": "C2/c", "property": "Bader charges", "method": {"name": "r²SCAN, with Bader's analysis of the density", "program": "our DFT code", "known_error": "In our tests on over 100 crystals, our DFT code's and VASP's mean charges of an element differed by 0.01 e in the median, and by about 0.3 e at most, in perchlorates, where our DFT code's match a calculation with all the electrons."}, "notes": ["Sites are numbered by element in the order of the structure's list, and are given only where an element's atoms differ by 0.05 e or more.", "A Bader charge is not an oxidation state: in a salt it's usually smaller, and in an alloy it also counts how the atoms share the space.", "Our own script averages the atoms' charges, and gives any maximum of the density on a bond between two like atoms of a non-metal or metalloid to those atoms.", "Electrons between the atoms, as in an electride, count as an atom's unless the density has a maximum there.", "The values leave out spin–orbit coupling."], "caution": "The crystal's structure or ground state is in some doubt; see the notes after the results.", "structure": {"cell": {"a": 11.973, "b": 8.571, "c": 10.128, "beta": 118.96}, "sites": [["Sb", "4c", 0.25, 0.25, 0], ["P", "8f", 0.016, 0.2303, 0.4778], ["P", "8f", 0.1845, -0.0016, 0.6986], ["O", "8f", 0.041, 0.3696, 0.4163], ["O", "8f", 0.0539, 0.2316, 0.9289], ["O", "8f", 0.0593, 0.0984, 0.153], ["O", "8f", 0.1468, 0.1359, 0.5814], ["O", "8f", 0.2181, 0.3987, 0.8172], ["O", "8f", 0.2315, 0.0598, 0.8555]], "relaxed_in": "r²SCAN", "starting_structure": "a calculated one from the Materials Project"}, "values": {"mean_charges_e": {"Sb": 2.67, "P": 3.85, "O": -1.51}, "charges_of_unlike_sites_e": {"P1": 3.82, "P2": 3.89, "O1": -1.47, "O2": -1.46, "O3": -1.6, "O4": -1.59, "O5": -1.45, "O6": -1.48}, "mean_basin_volumes_Å3": {"Sb": 11.9, "P": 3.0, "O": 16.7}}, "ground_state": {"method": "r²SCAN", "program": "our DFT code", "energy_above_hull_meV_per_atom": 78, "magnetic_order": "none"}, "notes_on_the_results": {"notes": ["The remaining notes are on the crystal's structure and ground state.", "Another structure of this formula, one from the Materials Project in space group C2/c too but with its atoms arranged differently, lies 36 meV per atom below the crystal.", "The ground state's bands, in r²SCAN, touch or overlap only slightly, and that functional can close a real gap."]}, "run_times": {"this_property": ["Our DFT code, r²SCAN single point with Bader charges (34 atoms, 245 k-points): 51 s on 16 vCPUs (Intel Xeon)."]}}